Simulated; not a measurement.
{"formula": "Ca3Rh8B6", "space_group": "Fmmm", "property": "orbital make-up of the electronic states", "method": {"name": "r²SCAN, with Löwdin's projections of the states", "program": "our DFT code", "known_error": "In our tests on 61 crystals, our DFT code and VASP agreed within 0.05 eV on a centre and 1 point on a share nine times in ten, but another choice of orbitals often changes a share by 10 to 60% of itself, and typically moves a centre by 0.1 eV, or by 0.3 for an early metal's d and 0.7 for a metal's p."}, "notes": ["Our DFT code projects the states on free atoms' orbitals, made orthogonal by Löwdin's method, and our own script averages over energy, so counts and shares are approximate.", "A shell's centre is the mean energy of the middle 80% of its filled states, over all its element's atoms, and its marks are the means around their 10% and 90% points. Its count includes its share of the bonds, so a formally empty shell has one too.", "Energies are from the Fermi level, and states are counted down to −12 eV, or −17 for B 2p. A shell may have gaps between its marks, so its centre is a mean and needn't be a level. Weight in a distant band can pull a mark far out, and the centre too.", "Densities of states are of both spins, and are converged to about 5%, except beside narrow peaks and in dips. Those at the Fermi level are averaged over about 0.1 eV, so beside a steep edge they take in its tail.", "The rest of the states lies in shells that aren't named, such as most elements' outer s, or in no orbital, as between the atoms. Most metals' empty p shells aren't projected on, so their neighbours' counts and shares take in part of that weight.", "The empty d shell of Ca is projected on for the shares, and not for the counts.", "The d shell of Ca is wide enough to take in part of the neighbours' states, so its weight at the Fermi level can be too high."], "values": {"filled_shells": {"Rh 4d": {"electrons_per_atom": 8.3, "centre_eV": -3.2, "lower_mark_eV": -6.1, "upper_mark_eV": -1.3}, "B 2p": {"electrons_per_atom": 2.4, "centre_eV": -4.06, "lower_mark_eV": -6.2, "upper_mark_eV": -1.0}}, "states_at_the_fermi_level_per_eV_per_atom": 0.27, "mean_states_per_eV_per_atom_in_ranges_from_the_fermi_level": {"−1.5 to 0 eV": 0.54, "−0.3 to 0 eV": 0.32, "0 to 0.3 eV": 0.24, "0 to 1.5 eV": 0.28}, "shares_at_the_fermi_level_percent": {"Rh 4d": 49, "B 2p": 30, "Ca 3d": 8, "the rest": 13}, "states_at_the_fermi_level_per_eV_per_atom_of_its_element": {"Ca 3d": 0.12, "Rh 4d": 0.28, "B 2p": 0.23}}, "structure": {"cell": {"a": 5.499, "b": 9.726, "c": 17.01}, "sites": [["Ca", "4a", 0, 0, 0], ["Ca", "8i", 0, 0, 0.1821], ["Rh", "8f", 0.25, 0.25, 0.25], ["Rh", "8i", 0, 0, 0.4135], ["Rh", "16j", 0.25, 0.25, 0.0848], ["B", "8h", 0, 0.3335, 0], ["B", "16m", 0, 0.1601, 0.3288]], "relaxed_in": "r²SCAN", "starting_structure": "a measured one from the Crystallography Open Database"}, "ground_state": {"method": "r²SCAN", "program": "our DFT code", "energy_above_hull_meV_per_atom": 0, "magnetic_order": "none"}, "notes_on_the_results": {"notes": ["Within 1.5 eV of the Fermi level the density of states, per eV and atom and averaged over about 0.1 eV, is highest (1.27) at the lower end of that range. Within 1.5 eV of the Fermi level it is lowest (0.11) at +0.65 eV."]}, "run_times": {"this_property": ["Our DFT code, r²SCAN single point with density of states, 2 runs (17 atoms, 8×8×8 k-mesh, 14×14×14 k-mesh for the density of states): 53 to 59 s each on 16 vCPUs (AMD EPYC).", "Of these, the runs added for the analysis of the shells (methods run: r²SCAN) used 14 vCPU-minutes.", "Of these, the runs added for the analysis of the Fermi level (methods run: r²SCAN) used 16 vCPU-minutes.", "A calculation may also rest on runs that weren't added for it."]}}